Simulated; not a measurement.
{"material": "P2₁/c Pd₇Se₂(001) on Pm-3m ScPt₃(100)", "family": "joints between two conductors", "design": {"substrate": "ScPt3", "film": "Pd7Se2", "fit": 1}, "method": "One abrupt interface between two stoichiometric slabs in vacuum, at 0 K, with the film strained to the substrate. Indices are on the axes of each space group's standard setting. Each crystal was relaxed beforehand in r²SCAN+rVV10 in VASP. The learned potential PET-MAD ranked its faces and endings, and with D3 chose the arrangement, and but for magnetic metals and some other magnets set the film's thinning and inner displacements and each slab's far face, which DFT holds as they are. r²SCAN+rVV10 in our DFT code (PAW, 480 eV, dipole correction) relaxed up to 6 Å on each side of the interface, and the same atoms of each slab alone, for up to three pairs of endings. The values are those of the pair with the highest work of separation less the cost of its two cuts, which is the potential's less what the bare slabs gain in DFT.", "check_against_measurements": {"summary": "The works were compared with published values for 30 pairs. The 6 pairs of solid elements, whose values rest on estimated surface energies, were 0.27 J/m² off (root mean square), but the 24 of a metal on a carbide, nitride or boride, mostly measured as liquid drops and then raised by 28% (the median by which the solid metals' calculated surface energies exceed their liquids' measured surface tensions), were 1.3 J/m² too high on average, and their differences hardly beat predicting none (1.15 against 1.26 J/m²). The work functions of 41 faces, nearly all of elements, were 0.31 eV off, and 0.11 eV too low on average. Works between other compounds, and the distance, are unchecked. About a fifth of the library was added after this comparison: most of its magnets, ordered alloys and semimetals, every crystal of over 24 atoms, and those with Pr, Nd or a noble gas.", "properties": {"work of separation": {"bar": "missed, with an error in a change of 1.18 J/m², against a bar of 0.45 and 1.44 for predicting no change", "least_change_taken_as_resolved": "1.45 J/m²"}, "contact potential": {"bar": "missed, with an error in a change of 0.41 eV, against a bar of 0.30 and 0.82 for predicting no change", "least_change_taken_as_resolved": "0.45 eV"}}}, "warnings": ["Nothing tests how far the two crystals would react in time, or whether this interface could be grown. Other faces, endings or oxygen contents can give very different values."], "caution": "Some of these results are doubtful; see the notes after them.", "substrate": {"formula": "ScPt3", "space_group": "Pm-3m", "lattice_lengths_A": [3.973, 3.973, 3.973], "face": "(100)", "cells_in_the_ending": 1, "outer_planes_before_relaxing": "ScPt, Pt₂ at 2.0 Å", "on_the_relaxed_bare_face": "each element's outermost atom lies at a depth of 0.0 Å for Sc and 0.0 Å for Pt", "bare_work_function_eV": 4.66}, "film": {"formula": "Pd7Se2", "space_group": "P2_1/c", "lattice_lengths_A": [5.568, 5.364, 9.458], "face": "(001)", "cells_in_the_ending": 1, "outer_planes_before_relaxing": "Pd, Pd at 0.7 Å, PdSe at 1.3 Å, Pd at 2.0 Å", "on_the_relaxed_bare_face": "each element's outermost atom lies at a depth of 0.0 Å for Pd and 0.3 Å for Se", "note": "The lattice lengths are the unstrained crystal's, and the bare levels the strained film's.", "bare_work_function_eV": 4.71}, "fit": "1 cell of Pd₇Se₂(001) on 2 of ScPt₃(100), with [100] along [011], in 31.6 Å² and 51 atoms; the film is strained by +4.8% and +0.9% in the plane and −3.5% along its normal", "values": {"work_of_separation_J_per_m2": 3.63, "shortest_distance_across_A": 2.72, "contact_potential_eV": 0.05}, "standard_errors": {}, "definitions": {"work_of_separation_J_per_m2": "The energy to part the interface into two relaxed slabs, with the film still strained.", "shortest_distance_across_A": "The shortest distance between an atom of the substrate and one of the film.", "contact_potential_eV": "The film's work function less the substrate's, on the bare faces that join."}, "search": ["the learned potential PET-MAD, with D3's dispersion, relaxed 32 placings of 4 pairs of endings, and has a work of separation of 3.73 J/m² for this one", "ScPt₃ ends, before relaxing and in one cell of its face, in ScPt, Pt₂ at 2.0 Å", "Pd₇Se₂ ends, before relaxing and in one cell of its face, in Pd, Pd at 0.7 Å, PdSe at 1.3 Å, Pd at 2.0 Å"], "other_endings": ["in the same DFT with Pd₇Se₂ ending in Pd, PdSe at 0.6 Å, Pd at 1.3 Å, Pd at 2.1 Å, which ranks 0.38 J/m² behind: contact potential +0.68 eV and work of separation 3.22 J/m², with a bare work function of 5.35 eV for Pd₇Se₂ and Se–Pt nearest across (its joined cell's furthest atom, of Pd, moved 0.59 Å; less sure, for a rearranged bare slab)", "in the same DFT with ScPt₃ ending in Pt₂, ScPt at 2.0 Å, which ranks 0.68 J/m² behind: contact potential −0.57 eV and work of separation 2.98 J/m², with a bare work function of 5.28 eV for ScPt₃ and Se–Pt nearest across (its joined cell's furthest atom, of Pd, moved 0.43 Å)"], "bonding": "shortest distance across 2.72 Å (Pd–Pt, the film's atom first); contacts within 1.17 times their covalent radii and 0.7 Å of both atoms' shortest: Pd–Pt 25.3 per nm² at 2.72–2.85 Å, Pd–Sc 25.3 per nm² at 2.80–2.90 Å, Se–Sc 3.2 per nm² at 3.38 Å", "structure": {"cell_A": [[3.973, 3.973, 0.0], [-3.973, 3.973, 0.0], [0.0, 0.0, 38.4]], "symbols": "Pt Pt Sc Pt Pt Pt Sc Pt Pt Pt Sc Pt Pt Pt Sc Pt Pt Pt Sc Pt Pt Pt Sc Pt Pd Se Pd Pd Pd Pd Se Pd Pd Pd Se Pd Pd Pd Pd Se Pd Pd Pd Se Pd Pd Pd Pd Se Pd Pd", "substrate_atoms": 24, "positions_from_the_learned_potential_A": [[-0.0, 1.99, 6.95], [-1.99, 3.97, 6.95], [-3.97, 3.97, 8.8], [-1.99, 5.96, 8.87], [-0.0, 1.99, 10.83], [-1.99, 3.97, 10.83], [-3.97, 3.97, 12.78], [1.99, 1.99, 12.79], [0.0, 1.98, 14.77], [-1.99, 3.98, 14.77], [3.95, 3.96, 16.78], [1.99, 2.0, 16.74], [-0.0, 5.96, 6.95], [1.99, 3.97, 6.95], [0.0, 3.97, 8.8], [1.99, 5.96, 8.87], [-0.0, 5.96, 10.83], [1.99, 3.97, 10.83], [-0.0, 3.97, 12.79], [1.99, 5.96, 12.8], [0.0, 5.97, 14.76], [2.0, 3.98, 14.76], [0.03, 3.99, 16.66], [1.98, 5.95, 16.74], [-0.29, 0.48, 30.24], [1.6, 3.9, 31.45], [1.11, 5.88, 30.11], [-1.75, 5.87, 30.25], [-0.26, 3.28, 29.92], [1.98, 3.94, 28.31], [-2.34, 3.87, 28.76], [-0.54, 5.4, 27.86], [0.46, 1.64, 27.47], [-2.19, 2.39, 26.73], [0.77, 3.96, 26.22], [3.26, 3.53, 26.01], [-1.5, 4.72, 25.45], [-0.05, 2.18, 24.65], [1.14, 5.35, 24.09], [-3.27, 3.86, 23.88], [2.42, 2.76, 23.39], [-1.17, 3.91, 22.69], [-0.62, 1.22, 22.15], [0.98, 3.75, 21.67], [0.8, 6.13, 21.39], [-2.02, 5.67, 20.75], [-1.92, 3.9, 18.67], [1.87, 4.03, 18.86], [0.08, 0.1, 20.09], [-0.07, 5.92, 18.73], [0.0, 2.05, 18.67]], "relaxed_positions_A": [[0.0, 1.99, 6.95], [-1.99, 3.97, 6.95], [-3.97, 3.97, 8.8], [-1.99, 5.96, 8.87], [-0.0, 1.99, 10.83], [-1.99, 3.97, 10.83], [-3.97, 3.97, 12.79], [1.99, 1.98, 12.79], [0.01, 1.96, 14.77], [-1.98, 3.96, 14.77], [3.98, 3.95, 16.77], [2.01, 1.98, 16.77], [0.0, 5.96, 6.95], [1.99, 3.97, 6.95], [0.0, 3.97, 8.8], [1.99, 5.96, 8.87], [-0.0, 5.96, 10.83], [1.99, 3.97, 10.83], [0.0, 3.96, 12.8], [1.99, 5.95, 12.8], [0.01, 5.96, 14.76], [2.0, 3.96, 14.76], [0.03, 3.98, 16.66], [2.0, 5.93, 16.77], [-0.42, 0.63, 30.28], [1.47, 4.05, 31.49], [0.97, 6.02, 30.15], [-1.89, 6.02, 30.29], [-0.39, 3.43, 29.96], [1.85, 4.09, 28.35], [-2.47, 4.02, 28.8], [-0.68, 5.55, 27.9], [0.33, 1.79, 27.51], [-2.32, 2.54, 26.77], [0.64, 4.1, 26.26], [3.12, 3.68, 26.05], [-1.63, 4.86, 25.49], [-0.19, 2.33, 24.69], [1.01, 5.5, 24.13], [-3.4, 4.01, 23.92], [2.28, 3.01, 23.37], [-1.27, 4.07, 22.79], [-0.58, 1.44, 22.11], [0.77, 3.71, 21.58], [0.77, 6.16, 21.47], [-1.96, 5.7, 20.74], [-1.95, 3.88, 18.69], [1.96, 3.95, 18.82], [0.08, 0.11, 20.14], [-0.02, 5.86, 18.74], [0.01, 2.06, 18.71]], "largest_force_eV_per_A": 0.038}, "notes_on_the_results": {"warnings": ["The joined cell has rearranged, moving an atom of Pd in Pd₇Se₂ by 2.0 Å, and another search could end elsewhere.", "In the joined cell, through much of the slab of Pd₇Se₂, some distances between neighbours have changed by about 0.3 Å beyond any strain, so it may no longer have the structure that is named."]}, "run_times": ["structure search with the learned potential PET-MAD and D3 (51 atoms): 204 s on 16 vCPUs (AMD EPYC).", "r²SCAN+rVV10 relaxation of a slab in our DFT code, 7 runs (24 to 51 atoms): 35 to 190 s each on 16 vCPUs (AMD EPYC).", "r²SCAN+rVV10 single point of a slab in our DFT code, 7 runs (24 to 51 atoms): 24 to 131 s each on 16 vCPUs (AMD EPYC, Intel Xeon)."]}